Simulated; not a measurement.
{"series": "decomposition of an adsorbed fragment, as the site's atoms change (reaction: SiH₂Cl* → SiH₂* + Cl*; crystal: Ge; face: (001)-2×1; cover of the other sites: none; site: the two atoms of one dimer; other atom's group: Cl)", "what_changes": "the site's atoms", "about": "These values are gathered from the members' own records, and the series may have further members that aren't given here. A pair of members is compared in the methods that have both. The methods disagree on it if two put it in opposite orders, each by more than any stated margin, and it's otherwise too close to tell if one is within that margin. Signs are counted likewise. A percentage is null where the mean size is within the margin. Agreement between methods doesn't show that they're right.", "quantities": [{"quantity": "the barrier from the lowest earlier minimum on the surface to the saddle, in eV", "methods_and_checks": ["Plane-wave PAW DFT on slabs in the DFT code, with no zero-point terms. A learned potential proposed the structures, r²SCAN+rVV10 converged them, and any other method is a single point on those. This sort of step missed our check against measurements. Against a barrier that we estimated from the measured lifetime of SiH₃ on Si(001) and an assumed prefactor, with zero-point terms added and the lowest of our mechanisms, r²SCAN+rVV10 was 0.34 eV too low (36% of its size). On the same structures the error was 0.34 eV (37%) in HSE06-D3(BJ), 0.53 eV (56%) in rev-vdW-DF2, 0.40 eV (43%) in RPBE. RPBE has no dispersion term, so can put a state that dispersion binds, as it does a large adsorbed molecule, far too high. The methods' agreement is therefore also counted without it."], "members": [{"member": "at the two atoms of one dimer (Ge–SiH₂Cl and Ge–Cl)", "note": "Its own record lists a doubt.", "r²SCAN+rVV10": 1.39, "HSE06-D3(BJ)": 1.57, "rev-vdW-DF2": 1.18, "RPBE": 1.45}, {"member": "at the two atoms of one dimer (Ge–SiH₂Cl and Sn–Cl)", "note": "Its own record lists a doubt.", "r²SCAN+rVV10": 1.31, "HSE06-D3(BJ)": 1.49, "rev-vdW-DF2": 1.11, "RPBE": 1.37}], "agreement": {"margin": 0.03, "all methods but RPBE": {"on_each_member's_sign": {"agree": 2, "disagree": 0}, "on_each_pair's_order": {"agree": 1, "disagree": 0}}, "all methods": {"on_each_member's_sign": {"agree": 2, "disagree": 0}, "on_each_pair's_order": {"agree": 1, "disagree": 0}}, "HSE06-D3(BJ) against r²SCAN+rVV10": {"on_each_member's_sign": {"agree": 2, "disagree": 0}, "on_each_pair's_order": {"agree": 1, "disagree": 0}, "mean_difference": 0.18, "mean_absolute_difference_as_percent_of_the_mean_size": 13.3, "mean_absolute_difference_in_changes_between_members_as_percent_of_their_mean_size": 0.0}, "rev-vdW-DF2 against r²SCAN+rVV10": {"on_each_member's_sign": {"agree": 2, "disagree": 0}, "on_each_pair's_order": {"agree": 1, "disagree": 0}, "mean_difference": -0.205, "mean_absolute_difference_as_percent_of_the_mean_size": 15.2, "mean_absolute_difference_in_changes_between_members_as_percent_of_their_mean_size": 12.5}, "RPBE against r²SCAN+rVV10": {"on_each_member's_sign": {"agree": 2, "disagree": 0}, "on_each_pair's_order": {"agree": 1, "disagree": 0}, "mean_difference": 0.06, "mean_absolute_difference_as_percent_of_the_mean_size": 4.4, "mean_absolute_difference_in_changes_between_members_as_percent_of_their_mean_size": 0.0}}}, {"quantity": "the largest rise on the whole way from the reactants to the products, any desorption included, in eV", "methods_and_checks": ["Plane-wave PAW DFT on slabs in the DFT code, with no zero-point terms. A learned potential proposed the structures, r²SCAN+rVV10 converged them, and any other method is a single point on those. This sort of step missed our check against measurements. Against a barrier that we estimated from the measured lifetime of SiH₃ on Si(001) and an assumed prefactor, with zero-point terms added and the lowest of our mechanisms, r²SCAN+rVV10 was 0.34 eV too low (36% of its size). On the same structures the error was 0.34 eV (37%) in HSE06-D3(BJ), 0.53 eV (56%) in rev-vdW-DF2, 0.40 eV (43%) in RPBE. RPBE has no dispersion term, so can put a state that dispersion binds, as it does a large adsorbed molecule, far too high. The methods' agreement is therefore also counted without it."], "members": [{"member": "at the two atoms of one dimer (Ge–SiH₂Cl and Ge–Cl)", "note": "Its own record lists a doubt.", "r²SCAN+rVV10": 1.39, "HSE06-D3(BJ)": 1.57, "rev-vdW-DF2": 1.18, "RPBE": 1.45}, {"member": "at the two atoms of one dimer (Ge–SiH₂Cl and Sn–Cl)", "note": "Its own record lists a doubt.", "r²SCAN+rVV10": 1.31, "HSE06-D3(BJ)": 1.49, "rev-vdW-DF2": 1.11, "RPBE": 1.37}], "agreement": {"margin": 0.03, "all methods but RPBE": {"on_each_member's_sign": {"agree": 2, "disagree": 0}, "on_each_pair's_order": {"agree": 1, "disagree": 0}}, "all methods": {"on_each_member's_sign": {"agree": 2, "disagree": 0}, "on_each_pair's_order": {"agree": 1, "disagree": 0}}, "HSE06-D3(BJ) against r²SCAN+rVV10": {"on_each_member's_sign": {"agree": 2, "disagree": 0}, "on_each_pair's_order": {"agree": 1, "disagree": 0}, "mean_difference": 0.18, "mean_absolute_difference_as_percent_of_the_mean_size": 13.3, "mean_absolute_difference_in_changes_between_members_as_percent_of_their_mean_size": 0.0}, "rev-vdW-DF2 against r²SCAN+rVV10": {"on_each_member's_sign": {"agree": 2, "disagree": 0}, "on_each_pair's_order": {"agree": 1, "disagree": 0}, "mean_difference": -0.205, "mean_absolute_difference_as_percent_of_the_mean_size": 15.2, "mean_absolute_difference_in_changes_between_members_as_percent_of_their_mean_size": 12.5}, "RPBE against r²SCAN+rVV10": {"on_each_member's_sign": {"agree": 2, "disagree": 0}, "on_each_pair's_order": {"agree": 1, "disagree": 0}, "mean_difference": 0.06, "mean_absolute_difference_as_percent_of_the_mean_size": 4.4, "mean_absolute_difference_in_changes_between_members_as_percent_of_their_mean_size": 0.0}}}, {"quantity": "the reaction energy, in eV", "methods_and_checks": ["Plane-wave PAW DFT on slabs in the DFT code, with no zero-point terms. A learned potential proposed the structures, r²SCAN+rVV10 converged them, and any other method is a single point on those. This sort of step missed our check against measurements. Against a barrier that we estimated from the measured lifetime of SiH₃ on Si(001) and an assumed prefactor, with zero-point terms added and the lowest of our mechanisms, r²SCAN+rVV10 was 0.34 eV too low (36% of its size). On the same structures the error was 0.34 eV (37%) in HSE06-D3(BJ), 0.53 eV (56%) in rev-vdW-DF2, 0.40 eV (43%) in RPBE. RPBE has no dispersion term, so can put a state that dispersion binds, as it does a large adsorbed molecule, far too high. The methods' agreement is therefore also counted without it."], "members": [{"member": "at the two atoms of one dimer (Ge–SiH₂Cl and Ge–Cl)", "note": "Its own record lists a doubt.", "r²SCAN+rVV10": 0.02, "HSE06-D3(BJ)": 0.08, "rev-vdW-DF2": 0.14, "RPBE": 0.15}, {"member": "at the two atoms of one dimer (Ge–SiH₂Cl and Sn–Cl)", "note": "Its own record lists a doubt.", "r²SCAN+rVV10": 0.09, "HSE06-D3(BJ)": 0.15, "rev-vdW-DF2": 0.2, "RPBE": 0.19}], "agreement": {"margin": 0.03, "all methods but RPBE": {"on_each_member's_sign": {"agree": 1, "disagree": 0, "too_close_to_tell": 1}, "on_each_pair's_order": {"agree": 1, "disagree": 0}}, "all methods": {"on_each_member's_sign": {"agree": 1, "disagree": 0, "too_close_to_tell": 1}, "on_each_pair's_order": {"agree": 1, "disagree": 0}}, "HSE06-D3(BJ) against r²SCAN+rVV10": {"on_each_member's_sign": {"agree": 1, "disagree": 0, "too_close_to_tell": 1}, "on_each_pair's_order": {"agree": 1, "disagree": 0}, "mean_difference": 0.06, "mean_absolute_difference_as_percent_of_the_mean_size": 109.1, "mean_absolute_difference_in_changes_between_members_as_percent_of_their_mean_size": 0.0}, "rev-vdW-DF2 against r²SCAN+rVV10": {"on_each_member's_sign": {"agree": 1, "disagree": 0, "too_close_to_tell": 1}, "on_each_pair's_order": {"agree": 1, "disagree": 0}, "mean_difference": 0.115, "mean_absolute_difference_as_percent_of_the_mean_size": 209.1, "mean_absolute_difference_in_changes_between_members_as_percent_of_their_mean_size": 14.3}, "RPBE against r²SCAN+rVV10": {"on_each_member's_sign": {"agree": 1, "disagree": 0, "too_close_to_tell": 1}, "on_each_pair's_order": {"agree": 1, "disagree": 0}, "mean_difference": 0.115, "mean_absolute_difference_as_percent_of_the_mean_size": 209.1, "mean_absolute_difference_in_changes_between_members_as_percent_of_their_mean_size": 42.9}}}]}